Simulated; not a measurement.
{"formula": "CaAg2MnBr6", "space_group": "R-3", "property": "Bader charges", "method": {"name": "r²SCAN+U+rVV10 (U = 1.7 eV on Mn), with Bader's analysis of the density", "program": "our DFT code", "known_error": "In our tests on over 100 crystals, our DFT code's and VASP's mean charges of an element differed by 0.01 e in the median, and by about 0.3 e at most, in perchlorates, where our DFT code's match a calculation with all the electrons."}, "notes": ["A Bader charge is not an oxidation state: in a salt it's usually smaller, and in an alloy it also counts how the atoms share the space.", "Our own script averages the atoms' charges, and gives any maximum of the density on a bond between two like atoms of a non-metal or metalloid to those atoms.", "The remaining notes are on the crystal's structure and ground state.", "In our tests on five chlorides and bromides, the gap in r²SCAN with a U was up to 1.5 eV too narrow.", "r²SCAN+U+rVV10 can choose the wrong magnetic order, or give one to a crystal that really has none."], "caution": "The crystal's structure or ground state is in some doubt; see the notes after the results.", "values": {"mean_charges_e": {"Ag": 0.51, "Ca": 1.56, "Mn": 1.38, "Br": -0.66}, "mean_basin_volumes_Å3": {"Ag": 20.1, "Ca": 13.6, "Mn": 12.3, "Br": 34.7}}, "structure": {"cell": {"a": 6.983, "c": 19.555}, "sites": [["Ag", "6c", 0, 0, 0.1811], ["Ca", "3a", 0, 0, 0], ["Mn", "3b", 0, 0, 0.5], ["Br", "18f", 0.0129, 0.3593, 0.247]], "relaxed_in": "r²SCAN+U+rVV10 (U = 1.7 eV on Mn)", "starting_structure": "a calculated one from the Alexandria database"}, "ground_state": {"method": "r²SCAN+U+rVV10", "program": "our DFT code", "energy_above_hull_meV_per_atom": 33, "magnetic_order": "antiferromagnetic", "kind_of_order_is_decided_in_this_method": false}, "notes_on_the_results": {"notes": ["The remaining notes are on the crystal's structure and ground state.", "The magnetic order is undecided, since the lowest states are too close to rank with confidence.", "The gap depends on the order: in r²SCAN+U+rVV10 and on the same k-points, another state, with a net moment of 5.0 μB per formula unit, has a gap that is 0.12 eV narrower."]}, "run_times": {"this_property": ["Our DFT code, r²SCAN+U+rVV10 single point with Bader charges (20 atoms, 100 k-points, spin-polarised): 98 s on 16 vCPUs (Intel Xeon)."]}}